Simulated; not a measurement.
{"formula": "SrGeIrO6", "space_group": "P-31c", "property": "relaxed structure and formation energy", "method": {"name": "r²SCAN", "program": "dft", "known_error": "On oxides and halides in our tests, it missed measured formation enthalpies by 0.07 eV per atom and volumes by 1% on average. Its competing phases and elements may have used any of our builds. Put on one zero, their energies agreed within 0.13 meV per atom in nine of ten, but about one magnetic run in fifty ended in another state."}, "notes": ["A learned potential took the relaxation's first steps, and DFT finished it. No distortion of lower symmetry was looked for, except any that an order of spins or orbitals brings, so the crystal may be unstable against one.", "The values with spin–orbit coupling rest on a further run, with no atom moved and the spins started along c. All the others leave it out.", "The hull is built from a list of measured and predicted phases of these elements, in the same method. Most of those were relaxed by a learned potential and then loosely by DFT, which in a few left the potential's cell as it was.", "In our tests the cohesive energies of 22 transition metals missed by 0.4 eV per atom on average, and a compound carries its elements' errors in proportion.", "Our list of phases has no other structure of this formula, so none was compared.", "Its gap is called direct or indirect in the zone of the magnetic cell, which is twice as large as the crystal's primitive cell and folds its bands.", "The magnetic orders were compared without spin–orbit coupling, which is strong on Ir, and can change which is lowest.", "r²SCAN can choose the wrong magnetic order, or give one to a crystal that really has none."], "caution": "Some of these results are doubtful; see the notes after them.", "values": {"formation_energy_eV_per_atom": -1.716, "energy_above_hull_meV_per_atom": 4, "cohesive_energy_eV_per_atom": 5.03, "band_gap_eV": 0.53, "gap_is_direct": false, "least_direct_gap_eV": 0.63, "density_g_per_cm3": 6.16, "volume_Å3_per_atom": 13.43, "magnetic_order": "antiferromagnetic", "net_moment_μB_per_formula_unit": 0.0, "formation_energy_with_spin_orbit_eV_per_atom": -1.726, "band_gap_with_spin_orbit_eV": 0.52, "dimensions_of_bonding": 3, "is_polar": false, "nearest_neighbours_Å": {"Ge–O": 1.9, "Ir–O": 1.93, "Sr–O": 2.52}, "neighbours": {"Sr": "6 O at 2.52 Å [SrO₆ octahedron, angles 82 to 98°]", "Ge": "6 O at 1.90 Å [GeO₆ octahedron, angles 81 to 96°]", "Ir": "6 O at 1.93 Å [IrO₆ octahedron, angles 79 to 96°]", "O": "1 Ge at 1.90 Å, 1 Ir at 1.93 Å (Ge–O–Ir 100°) and 1 Sr at 2.52 Å"}, "shortest_distances_of_other_pairs_Å": {"Ge–Ir": 2.93, "Sr–Ge": 3.99, "Sr–Ir": 3.99}, "lowest_mixture_of_other_formulas": [{"formula": "SrGeO3", "space_group": "P-1", "share_of_atoms": 0.556, "formation_energy_eV_per_atom": -2.521, "structure_is_from": "the Materials Project"}, {"formula": "IrO2", "space_group": "P4_2/mnm", "share_of_atoms": 0.333, "formation_energy_eV_per_atom": -0.949, "structure_is_from": "the Materials Project"}, {"formula": "O2", "space_group": "C2/m", "share_of_atoms": 0.111, "formation_energy_eV_per_atom": -0.028, "structure_is_from": "the Materials Project"}], "energy_above_that_mixture_meV_per_atom": 4}, "structure": {"cell": {"a": 5.082, "c": 10.805}, "sites": [["Sr", "2b", 0, 0, 0], ["Ge", "2c", "1/3", "2/3", 0.25], ["Ir", "2d", "2/3", "1/3", 0.25], ["O", "12i", 0.0042, 0.3779, 0.1524]], "relaxed_in": "r²SCAN", "before_relaxation": {"source": "a calculated one from the Alexandria database", "space_group": "P-31c", "cell": {"a": 5.16, "c": 10.873}, "sites": [["Sr", "2b", 0, 0, 0], ["Ge", "2c", "1/3", "2/3", 0.25], ["Ir", "2d", "2/3", "1/3", 0.25], ["O", "12i", 0.0038, 0.3795, 0.1512]]}}, "notes_on_the_results": {"notes": ["Through its 6 O, Sr shares corners with 6 Ge and 6 Ir. Through its 6 O, Ge shares edges with 3 Ir, and corners with 6 Sr. Through its 6 O, Ir shares edges with 3 Ge, and corners with 6 Sr.", "The formation energy is relative to fcc Sr (ferromagnetic in r²SCAN, unlike the real metal; the moments lower that metal by about 8 meV per Sr atom), diamond Ge, fcc Ir and O₂ molecules.", "The magnetic order is undecided, since the states that were compared may fill their orbitals differently.", "Without a U, the gap in r²SCAN of a compound with moments on an open d shell can be several times too narrow."]}, "run_times": {"relaxation_and_ground_state": ["The learned potential PET-MAD, first guess at the structure, which DFT may not use (18 atoms): 13 s on 4 vCPUs (AMD EPYC).", "r²SCAN single point, 3 runs (18 atoms): from 9 s (147 k-points, light settings) to 18 s (144 k-points, spin-polarised, light settings) on 4 vCPUs (AMD EPYC), summing to 37 s.", "r²SCAN single point, 11 runs (spin-polarised): from 6 s (18 atoms, 147 k-points, light settings) to 32 s (36 atoms, 96 k-points, light settings) on 16 vCPUs (AMD EPYC), summing to 3.1 min.", "r²SCAN relaxation, 2 runs (spin-polarised, 5 steps): 17 s (18 atoms, 256 k-points) and 32 s (36 atoms, 54 k-points) on 16 vCPUs (AMD EPYC).", "r²SCAN single point with band energies, 4 runs (36 atoms, spin-polarised): from 27 s (36 k-points, bands at 12 k-points) to 75 s (90 k-points, bands at 100 k-points) on 16 vCPUs (AMD EPYC), summing to 3.1 min.", "r²SCAN+SOC single point with band energies (36 atoms, 36 k-points, bands at 12 k-points): 5.3 min on 16 vCPUs (AMD EPYC).", "Together these used 3.4 vCPU-hours."]}}